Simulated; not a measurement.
{"material": "amorphous As₃₁Ge₂₆Ga₁₂Se₃₁", "nominal_atomic_percent": {"As": 31.0, "Ga": 12.0, "Ge": 26.0, "Se": 31.0}, "how_its_cells_were_made": "A learned potential (a NEP) cooled 6 melts of about 100 atoms (starting temperature 1200 K) at 0.7 K/ps, under 0.3 GPa, and another, PET-MAD, annealed them. VASP, in r²SCAN+rVV10 without spin, then relaxed each glass's atoms and volume at 0 K. The melts were cooled under a load, which was chosen to bring six trial glasses near their measured densities. So fast a quench leaves more disorder than a real glass has, and the composition may really crystallise or unmix.", "cell": "Number 2 of 6. One cell's values scatter about the glass's.", "atoms_in_the_cell": {"As": 32, "Ga": 12, "Ge": 27, "Se": 32}, "structure": {"method": "A learned potential's quench, last relaxed in r²SCAN+rVV10 by our DFT code.", "cubic_cell_side_angstrom": 13.911, "positions_angstrom": {"As": [[3.79, 13.73, 1.96], [2.03, 10.35, 12.74], [11.09, 7.73, 12.17], [3.89, 7.85, 5.12], [5.29, 5.89, 4.57], [13.21, 12.19, 4.93], [5.58, 10.71, 2.82], [13.55, 3.56, 13.9], [5.62, 10.59, 0.37], [3.49, 7.76, 1.03], [4.97, 13.52, 12.45], [1.6, 1.6, 4.99], [0.24, 0.1, 6.34], [5.68, 8.17, 13.9], [10.4, 5.3, 12.19], [1.0, 8.19, 12.33], [1.53, 6.69, 7.31], [1.18, 13.88, 13.24], [10.13, 10.07, 9.19], [0.13, 1.63, 2.98], [0.58, 8.68, 6.11], [6.98, 8.85, 3.59], [1.63, 6.85, 4.88], [9.95, 5.09, 0.7], [3.95, 13.87, 8.6], [12.38, 9.19, 8.49], [8.85, 12.31, 2.42], [3.04, 7.07, 11.55], [12.65, 10.95, 1.09], [6.99, 7.19, 1.79], [13.44, 5.27, 7.67], [10.09, 5.94, 8.84]], "Ga": [[8.43, 6.17, 7.13], [8.8, 2.57, 7.94], [2.86, 10.71, 10.47], [6.25, 8.95, 9.56], [7.98, 13.54, 5.68], [10.44, 4.05, 4.68], [9.15, 9.95, 3.19], [5.62, 1.2, 7.37], [6.69, 3.45, 10.69], [4.01, 2.19, 1.5], [4.3, 5.84, 2.32], [2.13, 12.85, 7.3]], "Ge": [[3.56, 0.05, 4.37], [11.6, 7.48, 4.89], [1.38, 13.77, 1.76], [12.23, 4.86, 1.62], [1.63, 5.27, 0.31], [8.35, 2.87, 0.29], [10.27, 12.78, 11.59], [5.3, 4.58, 0.34], [13.07, 1.29, 13.04], [13.7, 5.72, 10.08], [11.16, 12.81, 1.68], [2.66, 9.74, 7.04], [4.76, 12.24, 10.34], [12.13, 0.05, 3.66], [10.06, 0.86, 4.82], [0.42, 11.74, 2.75], [11.76, 7.05, 7.42], [13.06, 8.04, 10.64], [3.68, 9.16, 3.01], [9.13, 7.56, 0.46], [9.57, 7.91, 10.22], [8.81, 9.9, 7.06], [5.33, 3.64, 7.53], [7.88, 11.66, 0.23], [12.57, 4.25, 11.73], [13.9, 11.74, 13.0], [4.91, 1.82, 11.4]], "Se": [[6.99, 8.2, 7.22], [12.61, 2.0, 10.83], [6.31, 2.99, 1.96], [1.37, 9.62, 2.64], [7.2, 11.32, 6.0], [8.93, 2.81, 10.29], [10.88, 0.48, 13.75], [7.31, 13.75, 13.0], [1.22, 11.1, 8.71], [5.56, 5.1, 9.37], [2.11, 5.21, 10.45], [7.82, 0.36, 8.02], [5.83, 0.96, 4.95], [3.88, 4.29, 5.76], [6.84, 11.25, 9.9], [9.28, 2.51, 3.28], [10.65, 8.49, 2.06], [3.64, 3.02, 13.1], [12.66, 4.5, 3.95], [7.18, 4.69, 12.76], [9.37, 6.23, 4.82], [10.86, 2.46, 6.6], [9.69, 10.77, 12.9], [3.54, 11.84, 5.58], [3.8, 8.57, 9.57], [12.58, 11.97, 11.05], [2.56, 4.0, 2.43], [7.48, 3.98, 6.45], [13.66, 6.67, 1.17], [2.98, 1.64, 9.95], [7.42, 7.72, 11.18], [10.47, 9.79, 5.35]]}}, "density": {"method": "The volume that VASP's r²SCAN+rVV10 gave after the learned potential's quench.", "known_error": "It was about 4% under the measured density in 32 chalcogenide glasses and films.", "g_per_cm3": 4.76}, "thermal_conductivity": {"method": "Calculated by the harmonic theory of Allen and Feldman, in r²SCAN+rVV10 without spin, by our plane-wave PAW DFT code. That relaxed the cell's atoms again at its volume, to 0.003 eV/Å, and found its force constants by perturbation theory, at 420 eV and Γ. They were interpolated to 4×4×4 wavevectors, with the long-ranged forces of the Born charges. A mode's diffusivity sums its couplings to the others by the heat flux, and we gave that sum's delta function a Gaussian's standard deviation of 0.49 meV, which is four spacings of the lower half of the modes. The modes have Bose–Einstein statistics, and the structure is frozen at every temperature. Anharmonicity, the long free paths of sound waves, any electrons' heat and a film's interfaces are left out.", "known_error": "It usually reads low, and it failed its check on changes. For about 35 chalcogenide glasses and films at room temperature, it gave a median of about 0.75 of the measured value, and 0.6 to 1.15 for eight in ten. Most bulk selenides read about 0.7, as did Ge₂Sb₂Te₅, the best-measured film, while one laboratory's films and two Te-rich glasses mostly read high. It followed the changes among bulk Ge–Ga–Se glasses, but among like tellurides it did worse than assuming none. Other temperatures are unchecked, and many such glasses soften or crystallise below 600 K.", "at_300_k_w_per_m_k": 0.197, "along_x_y_and_z_at_300_k_w_per_m_k": [0.211, 0.191, 0.188], "by_temperature_w_per_m_k": {"100 K": 0.171, "150 K": 0.185, "200 K": 0.192, "250 K": 0.195, "300 K": 0.197, "400 K": 0.199, "500 K": 0.2, "600 K": 0.2}}, "dielectric_response": {"method": "Perturbation theory in r²SCAN+rVV10 by our DFT code, on one shifted k-point, with the ions' part from the harmonic modes at Γ. One soft mode can dominate that part in a cell.", "known_error": "These weren't checked against measurements, and defect levels in a quenched cell's gap can inflate them. In 99 chalcogenide cells the electronic constant was a median 6% above that of a method in VASP, and the static one 9%. In this cell, the program warned that the k-points may be too few for this response.", "electronic_dielectric_constant": 11.0, "static_dielectric_constant": 15.3, "mean_born_charges_e": {"As": -0.44, "Ga": 2.42, "Ge": 1.69, "Se": -1.89}}, "run_times": ["r²SCAN+rVV10 relaxation, perturbation theory with a field and Allen–Feldman sums in our DFT code (103 atoms): 3,056 s on 16 vCPUs (AMD EPYC)."]}